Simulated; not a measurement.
{"formula": "LaRhSe", "space_group": "P3m1", "property": "electric field gradients and quadrupole couplings", "method": {"name": "r²SCAN", "program": "dft", "known_error": "In our tests on 74 crystals, 83 quadrupole couplings of various elements lay typically 10% from the measured ones, and within 25% four times in five, though small ones can be far off."}, "notes": ["The gradients are for atoms at rest. Vzz is the tensor's principal value of largest size. A coupling is the size of eQVzz/h, for the isotope's tabulated quadrupole moment Q (Stone, IAEA, INDC(NDS)-0833, 2021)."], "caution": "Some of these results are doubtful; see the notes after them.", "structure": {"cell": {"a": 4.361, "c": 3.925}, "sites": [["La", "1a", 0, 0, 0], ["Rh", "1b", "1/3", "2/3", 0.4748], ["Se", "1c", "2/3", "1/3", 0.5085]], "relaxed_in": "r²SCAN", "starting_structure": "a calculated one from the Alexandria database"}, "values": {"sites": {"La": {"Vzz_1e21_V_per_m2": 0.9, "asymmetry": 0.0, "Vzz_axis": "along c", "isotope": "139La", "quadrupole_coupling_size_MHz": 4.49, "highest_NQR_line_MHz": 0.961}, "Rh": {"Vzz_1e21_V_per_m2": 16.8, "asymmetry": 0.0}, "Se": {"Vzz_1e21_V_per_m2": -16.1, "asymmetry": 0.0}}}, "ground_state": {"method": "r²SCAN", "program": "dft", "energy_above_hull_meV_per_atom": 110, "magnetic_order": "none"}, "notes_on_the_results": {"notes": ["At Rh and Se, a coarser mesh of k-points may change the gradient by up to a quarter, or by 0.04 × 10²¹ V/m² where it is small."]}, "run_times": {"this_property": ["r²SCAN single point with electric field gradients (3 atoms, 19,575 k-points): 26 s on 16 vCPUs (AMD EPYC).", "r²SCAN single point with electric field gradients (3 atoms, 7,623 k-points): 44 s on 4 vCPUs (AMD EPYC).", "Together these used 9.9 vCPU-minutes."]}}